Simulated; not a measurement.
{"material": "amorphous Ho₀.₈Ta₀.₂O₁.₇ on Si", "family": "amorphous insulators on silicon, germanium and other cubic channels", "design": {"channel": "Si", "host": "Ho", "guest": "Ta", "share": 0.2, "nitrogen": 0}, "what": "one periodic stack of amorphous Ho₀.₈Ta₀.₂O₁.₇ and Si(001), with two interfaces", "formula": "Ho32Ta8O84Si88", "method": "A stack is periodic, with two abrupt interfaces on Si(001), and has no native oxide, interlayer, hydrogen or fixed charge. The insulator has just enough extra anions to take the electrons of the faces' cut bonds. The insulator was melted and quenched between the faces by the learned potential PET-MAD, with every mass set to 25 u, under restraints that keep the channel whole, its back bonds free of anions, the anions apart and the film unpolarised. Then r²SCAN relaxed it for up to about eight steps at one k-point, with the channel's inner planes held, and lined up the two sides by the potentials at their atoms. The insulator's edges are medians over 6 cells of the glass alone, which PET-MAD quenched and r²SCAN relaxed. They are from PBE0 with 1/ε∞ of exact exchange, in one snapshot of PET-MAD's zero-point and 300 K vibrations. The channel's edges are HSE06's at r²SCAN's lattice, with the valence edge raised as spin–orbit coupling raises r²SCAN's. The code is our DFT code, but for the channel's lattice and spin–orbit shift and the glass's ε∞, which are VASP's.", "check_against_measurements": {"summary": "This method failed its check, against internal photoemission from one group on 12 channels and photoemission from seven groups on silicon. Between channels, a change in the insulator's conduction edge over the channel's valence edge was 0.68 eV off (root mean square), where 0.5 was allowed and predicting no change gives 0.70. A change of insulator was 0.69 eV off for electrons, against 0.64, and 0.87 for holes, against 0.92. Without silica, both were about twice as far off as predicting no change. Against internal photoemission, the conduction edges of insulators other than silica lay 0.5 eV too low on silicon, on average, and 0.5 eV too high on germanium. Barriers for holes were 0.7 eV too high on average, and Al₂O₃'s and HfO₂'s on silicon 0.9 to 2.3 eV too high. Nine of the alloy channels weren't compared, SiGe among them. The channel's gap, which the barrier for electrons subtracts, is unchecked, as are the density, the permittivity and the bonds.", "properties": {}}, "known_limit": "Where our DFT code holds a lanthanide's 4f shell in the core, it uses pslibrary's PAW files with an added f projector. That projector was set by agreement with VASP, so a repeat in VASP isn't wholly independent.", "caveats": ["The potential feels no long-range field, and it sets where the ions near the interface end up, and so the interface's dipole. Melting eight pairs again in r²SCAN moved their mean barriers by up to 0.7 eV, and the standard errors leave that out.", "A stack has a gap if r²SCAN gives it over 0.3 eV at its one k-point. The others are averaged in, and the mean is unsound if they are the majority.", "The learned potential treated Ho as Y. DFT has Ho with its 4f shell in the core, so the edges leave out any 4f levels.", "By our own rule, a cell is partly crystallised if its cations' strongest Bragg peak is over half a perfect crystal's. Glassy ones have 0.15 to 0.4 of it, and some lie between.", "The hybrid's gaps of these glasses can miss those of real films by about 2 eV either way. Silica's is 9.9 eV against a measured 8.9 (Afanas'ev and Stesmans, 2000)."], "this_stack": {"electron_barrier_ev": 1.332, "hole_barrier_ev": 3.413, "r2scan_gap_at_one_k_point_ev": 1.139}, "mean_of_all_stacks": {"electron_barrier_ev": 1.633, "hole_barrier_ev": 3.113, "percent_with_a_gap": 90.0}, "partly_crystallised": false, "strongest_bragg_peak_of_the_cations": 0.342, "mean_atom_of_the_channel_faces": {"bonds_to_insulator_anions": 2.062, "bonds_to_insulator_cations": 0.0, "bonds_along_the_face": 0.0, "share_with_under_four_bonds": 0.0}, "largest_force_left_ev_angstrom": 0.142, "quench_ps": 13.8, "structure_from_learned_potential": {"lattice_angstrom": [[10.88, 0.0, 0.0], [0.0, 10.88, 0.0], [0.0, 0.0, 30.654]], "sites_fractional": [["Si", 0.9974, 0.9542, 0.4421], ["Si", 0.2758, 0.3035, 0.4446], ["Si", 0.0225, 0.5472, 0.4476], ["Si", 0.2723, 0.7225, 0.4482], ["Si", 0.4405, 0.9738, 0.45], ["Si", 0.7597, 0.2062, 0.4523], ["Si", 0.5158, 0.4765, 0.4419], ["Si", 0.7559, 0.7945, 0.4489], ["Si", 0.1197, 0.3907, 0.4013], ["Si", 0.3638, 0.1323, 0.4046], ["Si", 0.1344, 0.8448, 0.399], ["Si", 0.3966, 0.6179, 0.3986], ["Si", 0.6409, 0.3469, 0.402], ["Si", 0.8881, 0.1101, 0.4011], ["Si", 0.6105, 0.8904, 0.4035], ["Si", 0.8659, 0.6374, 0.4037], ["Si", 0.0025, 0.2504, 0.3571], ["Si", 0.244, 0.9977, 0.3576], ["Si", 0.9937, 0.7461, 0.3542], ["Si", 0.2537, 0.5041, 0.3552], ["Si", 0.4985, 0.2442, 0.3568], ["Si", 0.7479, 0.0015, 0.3564], ["Si", 0.5064, 0.7547, 0.3552], ["Si", 0.7504, 0.496, 0.3584], ["Si", 0.125, 0.125, 0.3106], ["Si", 0.375, 0.375, 0.3106], ["Si", 0.125, 0.625, 0.3106], ["Si", 0.375, 0.875, 0.3106], ["Si", 0.625, 0.125, 0.3106], ["Si", 0.875, 0.375, 0.3106], ["Si", 0.625, 0.625, 0.3106], ["Si", 0.875, 0.875, 0.3106], ["Si", 0.0, 0.0, 0.2662], ["Si", 0.25, 0.25, 0.2662], ["Si", 0.0, 0.5, 0.2662], ["Si", 0.25, 0.75, 0.2662], ["Si", 0.5, 0.0, 0.2662], ["Si", 0.75, 0.25, 0.2662], ["Si", 0.5, 0.5, 0.2662], ["Si", 0.75, 0.75, 0.2662], ["Si", 0.125, 0.375, 0.2218], ["Si", 0.375, 0.125, 0.2218], ["Si", 0.125, 0.875, 0.2218], ["Si", 0.375, 0.625, 0.2218], ["Si", 0.625, 0.375, 0.2218], ["Si", 0.875, 0.125, 0.2218], ["Si", 0.625, 0.875, 0.2218], ["Si", 0.875, 0.625, 0.2218], ["Si", 0.0, 0.25, 0.1775], ["Si", 0.25, 0.0, 0.1775], ["Si", 0.0, 0.75, 0.1775], ["Si", 0.25, 0.5, 0.1775], ["Si", 0.5, 0.25, 0.1775], ["Si", 0.75, 0.0, 0.1775], ["Si", 0.5, 0.75, 0.1775], ["Si", 0.75, 0.5, 0.1775], ["Si", 0.125, 0.125, 0.1331], ["Si", 0.375, 0.375, 0.1331], ["Si", 0.125, 0.625, 0.1331], ["Si", 0.375, 0.875, 0.1331], ["Si", 0.625, 0.125, 0.1331], ["Si", 0.875, 0.375, 0.1331], ["Si", 0.625, 0.625, 0.1331], ["Si", 0.875, 0.875, 0.1331], ["Si", 0.0013, 0.999, 0.0881], ["Si", 0.2514, 0.2504, 0.0878], ["Si", 0.9971, 0.5063, 0.0877], ["Si", 0.251, 0.7469, 0.0894], ["Si", 0.506, 0.9977, 0.0889], ["Si", 0.751, 0.2456, 0.0902], ["Si", 0.4989, 0.4984, 0.0875], ["Si", 0.7513, 0.7503, 0.0862], ["Si", 0.1251, 0.38, 0.0451], ["Si", 0.3849, 0.1258, 0.0455], ["Si", 0.1292, 0.873, 0.045], ["Si", 0.3695, 0.6208, 0.0428], ["Si", 0.6206, 0.3618, 0.0462], ["Si", 0.8766, 0.1257, 0.0444], ["Si", 0.6315, 0.8795, 0.0411], ["Si", 0.8765, 0.632, 0.0388], ["Si", 0.9812, 0.275, 0.0025], ["Si", 0.2755, 0.9848, 0.0048], ["Si", 0.0298, 0.7415, 0.9944], ["Si", 0.2233, 0.517, 0.9963], ["Si", 0.5216, 0.2225, 0.9952], ["Si", 0.7424, 0.0248, 0.9954], ["Si", 0.4743, 0.7729, 0.0041], ["Si", 0.7649, 0.4677, 0.0061], ["O", 0.5984, 0.5231, 0.4839], ["Ho", 0.2697, 0.5005, 0.5202], ["O", 0.5027, 0.1745, 0.8409], ["O", 0.7012, 0.1231, 0.6797], ["O", 0.0446, 0.2221, 0.9586], ["O", 0.7012, 0.5093, 0.8778], ["Ho", 0.8284, 0.1208, 0.6094], ["O", 0.1128, 0.5431, 0.8666], ["O", 0.4726, 0.5119, 0.8957], ["O", 0.5198, 0.0743, 0.7651], ["Ho", 0.3096, 0.6669, 0.7571], ["Ho", 0.4121, 0.8068, 0.6459], ["O", 0.2577, 0.4505, 0.95], ["O", 0.4643, 0.8271, 0.5729], ["O", 0.0474, 0.1333, 0.8036], ["Ho", 0.3991, 0.8368, 0.904], ["Ho", 0.3426, 0.0122, 0.7332], ["O", 0.0681, 0.0022, 0.4852], ["Ho", 0.9303, 0.8639, 0.6763], ["O", 0.9008, 0.2643, 0.6616], ["Ho", 0.2086, 0.0587, 0.6293], ["O", 0.6433, 0.3887, 0.6435], ["O", 0.9196, 0.7313, 0.6214], ["O", 0.3387, 0.6896, 0.4992], ["O", 0.0059, 0.0373, 0.6472], ["O", 0.834, 0.2864, 0.4882], ["O", 0.0286, 0.5059, 0.6492], ["O", 0.029, 0.7408, 0.7165], ["O", 0.1412, 0.1374, 0.8827], ["O", 0.4013, 0.0344, 0.6617], ["Ho", 0.5334, 0.1853, 0.6445], ["O", 0.8971, 0.7439, 0.856], ["O", 0.6351, 0.1313, 0.5869], ["O", 0.3028, 0.0424, 0.8064], ["O", 0.3208, 0.2875, 0.7711], ["O", 0.9572, 0.347, 0.8334], ["O", 0.0213, 0.8152, 0.9479], ["Ho", 0.7381, 0.3316, 0.7007], ["O", 0.8158, 0.987, 0.9514], ["Ho", 0.2819, 0.8755, 0.5396], ["Ho", 0.6351, 0.9972, 0.5339], ["O", 0.1852, 0.116, 0.7071], ["O", 0.3877, 0.4038, 0.4614], ["O", 0.3874, 0.326, 0.6532], ["Ho", 0.5864, 0.3226, 0.8861], ["O", 0.7669, 0.7247, 0.9357], ["Ta", 0.5189, 0.9914, 0.8288], ["O", 0.8199, 0.9529, 0.569], ["O", 0.2062, 0.5015, 0.7398], ["O", 0.5487, 0.9773, 0.8893], ["Ho", 0.5422, 0.6743, 0.5327], ["Ho", 0.5543, 0.5968, 0.8238], ["O", 0.1214, 0.6239, 0.9859], ["Ho", 0.8967, 0.7813, 0.5478], ["Ta", 0.6406, 0.6245, 0.9227], ["Ho", 0.0914, 0.7454, 0.8805], ["O", 0.9528, 0.5361, 0.4946], ["O", 0.3584, 0.8274, 0.7183], ["Ho", 0.4641, 0.4999, 0.6316], ["O", 0.8872, 0.8642, 0.4644], ["Ho", 0.7587, 0.8837, 0.8863], ["O", 0.1995, 0.915, 0.8861], ["O", 0.4623, 0.2611, 0.948], ["Ho", 0.6669, 0.6644, 0.7249], ["Ta", 0.8829, 0.1873, 0.8331], ["O", 0.0923, 0.8623, 0.812], ["Ho", 0.1441, 0.3982, 0.8086], ["Ta", 0.1526, 0.0217, 0.8337], ["Ta", 0.0146, 0.1665, 0.6985], ["Ta", 0.486, 0.2618, 0.7836], ["Ho", 0.9268, 0.7741, 0.7829], ["O", 0.7793, 0.837, 0.726], ["O", 0.6331, 0.1249, 0.9841], ["O", 0.5518, 0.3918, 0.8159], ["O", 0.8684, 0.425, 0.5862], ["O", 0.1311, 0.2634, 0.6467], ["O", 0.6742, 0.4952, 0.965], ["O", 0.9862, 0.2165, 0.5762], ["O", 0.6911, 0.7947, 0.4978], ["O", 0.3306, 0.5766, 0.8246], ["O", 0.2257, 0.0634, 0.56], ["Ho", 0.7789, 0.5687, 0.627], ["O", 0.3749, 0.8797, 0.9844], ["O", 0.1419, 0.4544, 0.5747], ["O", 0.3266, 0.8724, 0.4541], ["O", 0.2749, 0.684, 0.9093], ["O", 0.1582, 0.6086, 0.4621], ["O", 0.7334, 0.6265, 0.5602], ["O", 0.2293, 0.8586, 0.6206], ["O", 0.9156, 0.0283, 0.867], ["O", 0.9988, 0.5814, 0.7883], ["O", 0.8731, 0.3736, 0.9891], ["O", 0.2705, 0.3534, 0.8678], ["Ta", 0.2971, 0.525, 0.8838], ["O", 0.0406, 0.3151, 0.7323], ["Ho", 0.2451, 0.2463, 0.9291], ["O", 0.5109, 0.7148, 0.9567], ["Ho", 0.2504, 0.3337, 0.7024], ["O", 0.7617, 0.233, 0.8736], ["O", 0.6806, 0.1023, 0.4769], ["O", 0.5934, 0.6598, 0.6545], ["O", 0.4257, 0.8479, 0.8278], ["O", 0.1037, 0.7517, 0.5518], ["Ho", 0.8744, 0.5384, 0.8419], ["Ho", 0.0071, 0.5356, 0.7197], ["Ho", 0.0957, 0.1614, 0.5217], ["O", 0.5572, 0.2951, 0.7296], ["O", 0.7428, 0.6312, 0.7926], ["O", 0.2222, 0.0563, 0.963], ["O", 0.9255, 0.0425, 0.7266], ["O", 0.4282, 0.5252, 0.5625], ["O", 0.4968, 0.6195, 0.7557], ["Ho", 0.1334, 0.6708, 0.6155], ["O", 0.5905, 0.736, 0.8765], ["O", 0.2136, 0.3, 0.4938], ["Ta", 0.0264, 0.3688, 0.6087], ["O", 0.4547, 0.9959, 0.5022], ["Ho", 0.0279, 0.0281, 0.9311], ["Ho", 0.7218, 0.03, 0.7437], ["Ho", 0.7883, 0.4591, 0.5189], ["O", 0.7863, 0.1888, 0.7823], ["O", 0.682, 0.9445, 0.8149], ["O", 0.3144, 0.6279, 0.649], ["O", 0.8033, 0.526, 0.7022]]}, "structure_after_r2scan": {"lattice_angstrom": [[10.88, 0.0, 0.0], [0.0, 10.88, 0.0], [0.0, 0.0, 30.654]], "sites_fractional": [["Si", 0.0, 0.9615, 0.4399], ["Si", 0.2801, 0.3046, 0.4442], ["Si", 0.0237, 0.5535, 0.4474], ["Si", 0.2743, 0.7244, 0.4468], ["Si", 0.4449, 0.9682, 0.4497], ["Si", 0.7632, 0.22, 0.4467], ["Si", 0.5197, 0.4797, 0.4402], ["Si", 0.7622, 0.7946, 0.4464], ["Si", 0.1207, 0.392, 0.4024], ["Si", 0.3675, 0.1311, 0.4056], ["Si", 0.1362, 0.8469, 0.3987], ["Si", 0.3988, 0.6198, 0.3978], ["Si", 0.6404, 0.3501, 0.3994], ["Si", 0.8917, 0.1141, 0.3992], ["Si", 0.6125, 0.8889, 0.4025], ["Si", 0.8689, 0.6386, 0.4021], ["Si", 0.0055, 0.2533, 0.3563], ["Si", 0.2463, 0.9984, 0.3574], ["Si", 0.9964, 0.7488, 0.3534], ["Si", 0.2541, 0.505, 0.3554], ["Si", 0.498, 0.2442, 0.356], ["Si", 0.7493, 0.0033, 0.3558], ["Si", 0.5073, 0.7553, 0.3543], ["Si", 0.7517, 0.4979, 0.3573], ["Si", 0.125, 0.125, 0.3106], ["Si", 0.375, 0.375, 0.3106], ["Si", 0.125, 0.625, 0.3106], ["Si", 0.375, 0.875, 0.3106], ["Si", 0.625, 0.125, 0.3106], ["Si", 0.875, 0.375, 0.3106], ["Si", 0.625, 0.625, 0.3106], ["Si", 0.875, 0.875, 0.3106], ["Si", 0.0, 0.0, 0.2662], ["Si", 0.25, 0.25, 0.2662], ["Si", 0.0, 0.5, 0.2662], ["Si", 0.25, 0.75, 0.2662], ["Si", 0.5, 0.0, 0.2662], ["Si", 0.75, 0.25, 0.2662], ["Si", 0.5, 0.5, 0.2662], ["Si", 0.75, 0.75, 0.2662], ["Si", 0.125, 0.375, 0.2218], ["Si", 0.375, 0.125, 0.2218], ["Si", 0.125, 0.875, 0.2218], ["Si", 0.375, 0.625, 0.2218], ["Si", 0.625, 0.375, 0.2218], ["Si", 0.875, 0.125, 0.2218], ["Si", 0.625, 0.875, 0.2218], ["Si", 0.875, 0.625, 0.2218], ["Si", 0.0, 0.25, 0.1775], ["Si", 0.25, 0.0, 0.1775], ["Si", 0.0, 0.75, 0.1775], ["Si", 0.25, 0.5, 0.1775], ["Si", 0.5, 0.25, 0.1775], ["Si", 0.75, 0.0, 0.1775], ["Si", 0.5, 0.75, 0.1775], ["Si", 0.75, 0.5, 0.1775], ["Si", 0.125, 0.125, 0.1331], ["Si", 0.375, 0.375, 0.1331], ["Si", 0.125, 0.625, 0.1331], ["Si", 0.375, 0.875, 0.1331], ["Si", 0.625, 0.125, 0.1331], ["Si", 0.875, 0.375, 0.1331], ["Si", 0.625, 0.625, 0.1331], ["Si", 0.875, 0.875, 0.1331], ["Si", 0.0009, 0.9994, 0.0877], ["Si", 0.2502, 0.2514, 0.0876], ["Si", 0.9951, 0.5075, 0.0872], ["Si", 0.2489, 0.7479, 0.0887], ["Si", 0.5043, 0.9985, 0.089], ["Si", 0.7486, 0.2479, 0.0901], ["Si", 0.4972, 0.4992, 0.087], ["Si", 0.7501, 0.7501, 0.0859], ["Si", 0.1231, 0.3805, 0.0445], ["Si", 0.3812, 0.1243, 0.0451], ["Si", 0.1265, 0.873, 0.0432], ["Si", 0.3656, 0.6207, 0.0415], ["Si", 0.6163, 0.3611, 0.0451], ["Si", 0.8749, 0.1276, 0.0448], ["Si", 0.6275, 0.8789, 0.041], ["Si", 0.8708, 0.6295, 0.037], ["Si", 0.9787, 0.2763, 0.0021], ["Si", 0.2752, 0.9838, 0.003], ["Si", 0.0249, 0.7397, 0.9934], ["Si", 0.2175, 0.5181, 0.995], ["Si", 0.5178, 0.2184, 0.9948], ["Si", 0.7389, 0.0258, 0.9975], ["Si", 0.4703, 0.7734, 0.003], ["Si", 0.7602, 0.4624, 0.0033], ["O", 0.6019, 0.5271, 0.4822], ["Ho", 0.2771, 0.5014, 0.5185], ["O", 0.5221, 0.153, 0.8411], ["O", 0.7103, 0.1223, 0.6701], ["O", 0.0445, 0.2231, 0.9582], ["O", 0.6936, 0.5012, 0.8751], ["Ho", 0.84, 0.1155, 0.6054], ["O", 0.1104, 0.5448, 0.8662], ["O", 0.4685, 0.4943, 0.897], ["O", 0.5353, 0.0491, 0.766], ["Ho", 0.3173, 0.6624, 0.7576], ["Ho", 0.4126, 0.7996, 0.6472], ["O", 0.2519, 0.4492, 0.9484], ["O", 0.4541, 0.808, 0.5751], ["O", 0.0233, 0.1168, 0.8048], ["Ho", 0.4023, 0.8364, 0.9007], ["Ho", 0.3512, 0.0145, 0.734], ["O", 0.0678, 0.0157, 0.4827], ["Ho", 0.9327, 0.8643, 0.6776], ["O", 0.9126, 0.2656, 0.6549], ["Ho", 0.2177, 0.0487, 0.6297], ["O", 0.6502, 0.3949, 0.6365], ["O", 0.9255, 0.7332, 0.6211], ["O", 0.3448, 0.6891, 0.4977], ["O", 0.012, 0.0338, 0.6446], ["O", 0.8298, 0.3081, 0.4821], ["O", 0.0439, 0.5044, 0.65], ["O", 0.0162, 0.7412, 0.7205], ["O", 0.1328, 0.1322, 0.8826], ["O", 0.4111, 0.0288, 0.6585], ["Ho", 0.5406, 0.175, 0.6369], ["O", 0.8964, 0.7275, 0.859], ["O", 0.6487, 0.1294, 0.5805], ["O", 0.2691, 0.0369, 0.7977], ["O", 0.3693, 0.2528, 0.7553], ["O", 0.9514, 0.3408, 0.8336], ["O", 0.0136, 0.8139, 0.9462], ["Ho", 0.7527, 0.3372, 0.6893], ["O", 0.8185, 0.9812, 0.9556], ["Ho", 0.2894, 0.8669, 0.5404], ["Ho", 0.6591, 0.0024, 0.526], ["O", 0.193, 0.1156, 0.7038], ["O", 0.3916, 0.4068, 0.4598], ["O", 0.4056, 0.324, 0.6546], ["Ho", 0.5876, 0.3129, 0.8889], ["O", 0.7589, 0.7087, 0.9358], ["Ta", 0.566, 0.9762, 0.8304], ["O", 0.835, 0.9526, 0.5636], ["O", 0.2103, 0.4971, 0.7417], ["O", 0.5852, 0.9566, 0.8911], ["Ho", 0.5449, 0.6774, 0.5307], ["Ho", 0.5577, 0.5775, 0.8222], ["O", 0.1161, 0.6234, 0.9814], ["Ho", 0.9051, 0.7768, 0.5458], ["Ta", 0.6283, 0.6141, 0.9219], ["Ho", 0.0929, 0.7439, 0.8817], ["O", 0.9488, 0.5572, 0.4943], ["O", 0.357, 0.8252, 0.7187], ["Ho", 0.4687, 0.4989, 0.6284], ["O", 0.8903, 0.8702, 0.4616], ["Ho", 0.777, 0.8708, 0.8934], ["O", 0.2101, 0.9089, 0.8833], ["O", 0.4561, 0.2535, 0.9471], ["Ho", 0.6692, 0.6641, 0.7238], ["Ta", 0.8804, 0.1772, 0.8408], ["O", 0.072, 0.8529, 0.8161], ["Ho", 0.1283, 0.4145, 0.811], ["Ta", 0.1389, 0.0128, 0.8336], ["Ta", 0.0253, 0.1694, 0.6941], ["Ta", 0.5201, 0.2383, 0.7829], ["Ho", 0.9028, 0.7718, 0.7877], ["O", 0.7713, 0.8435, 0.7218], ["O", 0.6314, 0.1243, 0.9821], ["O", 0.5482, 0.376, 0.818], ["O", 0.8786, 0.4407, 0.5853], ["O", 0.142, 0.2619, 0.6432], ["O", 0.6685, 0.4778, 0.9609], ["O", 0.989, 0.2239, 0.5721], ["O", 0.6993, 0.7933, 0.4957], ["O", 0.3371, 0.5816, 0.8254], ["O", 0.2378, 0.0559, 0.5607], ["Ho", 0.7792, 0.5811, 0.6251], ["O", 0.3749, 0.8808, 0.9813], ["O", 0.1479, 0.4602, 0.573], ["O", 0.3229, 0.8757, 0.4547], ["O", 0.2795, 0.6824, 0.9079], ["O", 0.1612, 0.6125, 0.4618], ["O", 0.7332, 0.6345, 0.5595], ["O", 0.2295, 0.852, 0.6223], ["O", 0.916, 0.0191, 0.8741], ["O", 0.9918, 0.5674, 0.7891], ["O", 0.872, 0.3733, 0.9862], ["O", 0.2597, 0.3539, 0.8655], ["Ta", 0.299, 0.5216, 0.8843], ["O", 0.0429, 0.3158, 0.7283], ["Ho", 0.2377, 0.2446, 0.9277], ["O", 0.5075, 0.7116, 0.956], ["Ho", 0.259, 0.3327, 0.7009], ["O", 0.7668, 0.2332, 0.8829], ["O", 0.6857, 0.1145, 0.4718], ["O", 0.5939, 0.657, 0.6542], ["O", 0.4375, 0.869, 0.8272], ["O", 0.1104, 0.7518, 0.5508], ["Ho", 0.8714, 0.5308, 0.8445], ["Ho", 0.0108, 0.5407, 0.7199], ["Ho", 0.1132, 0.159, 0.5232], ["O", 0.6284, 0.2647, 0.7368], ["O", 0.7438, 0.6243, 0.7912], ["O", 0.2229, 0.0564, 0.9609], ["O", 0.9245, 0.0545, 0.7224], ["O", 0.4367, 0.5216, 0.5597], ["O", 0.5009, 0.6105, 0.7538], ["Ho", 0.1376, 0.6681, 0.6142], ["O", 0.5709, 0.7154, 0.8742], ["O", 0.222, 0.301, 0.4942], ["Ta", 0.0326, 0.3728, 0.6072], ["O", 0.4726, 0.9767, 0.5021], ["Ho", 0.0273, 0.0285, 0.9352], ["Ho", 0.7281, 0.0422, 0.7376], ["Ho", 0.791, 0.4675, 0.5187], ["O", 0.7649, 0.1513, 0.7974], ["O", 0.719, 0.9039, 0.8147], ["O", 0.3172, 0.6211, 0.6471], ["O", 0.8079, 0.5309, 0.6988]]}, "definitions": "The barrier for holes is the channel's valence edge less the insulator's, and that for electrons is the insulator's conduction edge less the channel's. By our own rule, the glass's valence edge passes over one filled level for every 20 anions, which in oxides usually puts it 0.2 to 0.7 eV under the highest, and with nitrogen can put it further. Its conduction edge passes over up to as many empty levels that are spread over fewer than ten atoms.", "run_times": ["r²SCAN and HSE06 on the channel's crystal in our DFT code (8 atoms): 26 s on 16 vCPUs (Intel Xeon).", "melt, quench and vibrations of the glass with PET-MAD, 6 runs (97 atoms): 1,754 to 2,064 s each on 4 vCPUs (AMD EPYC).", "r²SCAN relaxation of the glass in our DFT code, 6 runs (97 atoms): 87 to 272 s each on 16 vCPUs (AMD EPYC).", "levels of the glass in our DFT code, once with HSE06 and twice with dielectric-dependent PBE0, 6 runs (97 atoms): 202 to 281 s each on 16 vCPUs (AMD EPYC).", "melt and quench of the insulator on the channel with PET-MAD, 10 runs (212 atoms): 941 to 1,271 s each on 16 vCPUs (AMD EPYC).", "r²SCAN relaxation of the stack in our DFT code, 10 runs (212 atoms): 132 to 377 s each on 16 vCPUs (AMD EPYC, Intel Xeon)."]}